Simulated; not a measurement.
{"formula": "CaZn(CO3)2", "space_group": "R-3", "property": "point defect", "of": {"defect": "interstitial H"}, "method": {"name": "HSE06 supercell at one k-point, with the atoms held where r²SCAN left them after a search in PBEsol, and corrected for its size", "program": "VASP 6.6.1, with our DFT code for the band gap and the permittivities, and pydefect 0.10.1 for the correction", "known_error": "Hydrogen's levels were 0.09 eV from measured ones on average in eight semiconductors, though in wide gaps it came out deep where a shallow state is also seen."}, "notes": ["Charges from +1 to −1 were calculated, in a supercell of 80 atoms whose images lie 9.6 Å apart. There, at one mean-value k-point, away from Γ, VASP relaxed ten defect structures with PBEsol, and then, with r²SCAN, the best at each charge that the defect held. A relaxation stops, often at its first step in the second functional, once it is predicted to gain under 4 meV more in the first or 8 meV in the second, and that gain is counted. One that runs out of steps may have up to 50 meV left. The size correction (after Kumagai and Oba) uses a static permittivity of 8.0 to 9.9 by axis.", "Only its likeliest places were calculated, so a lower one may have been missed. Only the nearest neighbours are listed, so longer bonds may be left out.", "The remaining notes are on the crystal's structure and ground state.", "The gap in r²SCAN is typically 20 to 30% too narrow, by our tests."], "caution": "Some of these results are doubtful; see the notes after them.", "values": {"host_band_gap_eV": 6.18, "stable_charges": [1, -1], "transition_levels": [{"charges": "+1/-1", "above_valence_band_eV": 3.29, "below_conduction_band_eV": 2.89}]}, "structure": {"cell": {"a": 4.812, "c": 16.017}, "sites": [["Ca", "3a", 0, 0, 0], ["Zn", "3b", 0, 0, 0.5], ["C", "6c", 0, 0, 0.2423], ["O", "18f", 0.0275, 0.2799, 0.2436]], "relaxed_in": "r²SCAN", "starting_structure": "a calculated one from the Materials Project"}, "ground_state": {"method": "r²SCAN", "program": "our DFT code", "energy_above_hull_meV_per_atom": 1, "magnetic_order": "none"}, "notes_on_the_results": {"notes": ["VASP then ran HSE06 on three of the defect's structures and on the perfect cell, with the atoms held. Those are the states that were stable in r²SCAN or might become so, and the hybrid hasn't tested any other charge. The valence-band top is the perfect cell's highest level, moved by r²SCAN's step from its k-point to the true top, and the gap of 6.2 eV is HSE06's by our DFT code.", "As the Fermi level rises through the gap, the defect's charge goes from +1 to −1. (+1/−1) lies 3.29 eV above the valence-band top and 2.89 eV below the conduction-band bottom. It takes more than one electron at once (negative U), and there the charge 0 lies 1.72 eV higher.", "Counting from the valence-band top, the study from r²SCAN's energies, in the same gap, has (+1/−1) at 3.17 eV.", "At a charge of +1, it has 1 O at 1.10 Å. At a charge of −1, it has 1 C at 1.09 Å.", "HSE06 often makes so wide a gap too narrow, by a few tenths of an eV or, in the widest, by over 2 eV, so levels may lie further from one edge or both than is given, and one just inside the true gap may be missed."]}, "run_times": {"this_property": ["Our DFT code, r²SCAN single point (10 atoms, 98 k-points): 5 s on 4 vCPUs (AMD EPYC).", "Our DFT code, HSE06 single point with band energies (10 atoms, 4×4×4 k-mesh, bands at 2 k-points): 18 s on 16 vCPUs (AMD EPYC).", "Our DFT code, r²SCAN single point with band energies (10 atoms, 196 k-points, bands at 4 k-points): 7 s on 4 vCPUs (AMD EPYC).", "Our DFT code, r²SCAN DFPT Γ-point phonons, permittivity and Born charges with their ground state (10 atoms, 98 k-points, further k-points of its own for the field's response): 14 s on 16 vCPUs (AMD EPYC).", "pydefect, finite-size charge corrections, 12 runs: 2 to 3 s each on 4 vCPUs (AMD EPYC), summing to 26 s.", "Its runs, timed or not, include those on the perfect crystal, and the semilocal search for the defect's structures."]}}